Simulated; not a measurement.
{"material": "amorphous Si oxynitride with 19% N", "nominal_atomic_percent": {"N": 12.28, "O": 52.34, "Si": 35.38}, "how_its_cells_were_made": "The learned potential PET-MAD-S 1.6 cooled 6 melts of about 98 atoms (starting temperature 3900 to 4500 K) at 86 to 99 K/ps, with its pressure corrected to DFT's, to 45% of their starting temperature, and then to 300 K in a few ps. VASP, in r²SCAN+rVV10 without spin, then relaxed each glass's atoms and volume at 0 K. Springs kept the hot anions from pairing. So fast a quench leaves more disorder than a real glass has, and the composition may really crystallise or unmix.", "cell": "Number 1 of 6. One cell's values scatter about the glass's.", "atoms_in_the_cell": {"N": 12, "O": 52, "Si": 35}, "structure": {"method": "A learned potential's quench, last relaxed in r²SCAN+rVV10 by our DFT code.", "cubic_cell_side_angstrom": 11.169, "positions_angstrom": {"N": [[6.05, 2.22, 7.1], [4.78, 1.38, 9.65], [6.24, 2.88, 4.14], [6.63, 10.92, 8.34], [8.96, 2.65, 0.86], [8.54, 5.6, 11.16], [9.31, 10.19, 4.77], [0.17, 2.25, 2.08], [1.7, 4.65, 2.08], [9.71, 7.26, 9.19], [3.34, 9.29, 4.43], [1.24, 7.06, 8.3]], "O": [[4.29, 2.58, 0.87], [4.2, 0.29, 7.29], [10.32, 4.65, 1.62], [6.69, 7.02, 1.63], [4.63, 4.53, 2.76], [11.03, 6.29, 6.53], [5.81, 6.25, 10.5], [3.12, 6.23, 10.04], [1.74, 4.3, 8.94], [4.82, 0.78, 2.84], [6.95, 1.46, 1.86], [0.56, 11.08, 3.24], [3.19, 10.33, 9.42], [0.59, 9.69, 5.27], [7.72, 8.09, 10.71], [4.83, 8.98, 7.72], [2.59, 1.72, 2.82], [4.93, 5.96, 8.05], [6.63, 2.97, 10.84], [0.67, 2.03, 4.7], [0.57, 3.26, 10.92], [6.96, 0.14, 4.14], [10.86, 4.4, 4.4], [2.73, 5.4, 6.81], [8.97, 9.95, 9.29], [9.83, 2.66, 6.29], [7.23, 8.61, 3.69], [0.07, 2.34, 8.43], [4.51, 6.91, 5.52], [1.99, 7.49, 5.52], [0.32, 6.69, 3.24], [6.88, 9.54, 6.02], [2.32, 9.63, 7.07], [3.27, 0.29, 0.59], [7.33, 8.24, 8.15], [9.41, 0.25, 2.26], [2.26, 5.07, 4.34], [7.73, 0.56, 10.7], [10.39, 8.98, 2.66], [6.64, 5.86, 3.95], [0.34, 5.8, 10.47], [10.22, 8.72, 7.1], [7.37, 4.34, 2.08], [3.48, 6.81, 3.04], [9.31, 2.41, 3.72], [8.85, 1.35, 8.47], [10.34, 7.4, 0.8], [4.5, 4.09, 9.85], [8.93, 6.76, 2.99], [10.58, 0.18, 6.95], [2.17, 1.65, 9.72], [5.01, 4.44, 5.84]], "Si": [[3.15, 5.19, 2.93], [2.11, 9.25, 5.5], [5.45, 1.02, 8.07], [10.44, 2.88, 4.81], [3.75, 1.31, 1.77], [8.44, 8.42, 9.3], [4.6, 5.67, 9.61], [6.21, 4.43, 3.23], [7.15, 6.69, 0.12], [0.81, 5.18, 3.54], [0.51, 3.71, 1.28], [6.39, 9.42, 7.55], [8.06, 0.13, 9.18], [3.53, 7.66, 4.43], [10.13, 1.63, 7.52], [7.59, 9.9, 4.64], [8.74, 4.34, 1.15], [3.33, 0.6, 10.15], [5.78, 3.04, 5.78], [1.63, 5.86, 9.47], [4.31, 5.71, 6.58], [1.16, 2.88, 9.48], [7.54, 1.86, 0.43], [3.62, 10.06, 7.87], [1.51, 6.44, 6.71], [1.08, 1.43, 3.23], [9.69, 1.86, 2.2], [6.27, 1.3, 3.29], [10.3, 7.42, 2.41], [5.04, 2.77, 10.59], [10.23, 10.43, 3.27], [10.04, 6.46, 10.7], [7.36, 7.1, 3.11], [10.41, 9.99, 6.09], [10.75, 7.36, 7.83]]}}, "density": {"method": "The volume that VASP's r²SCAN+rVV10 gave after the learned potential's quench.", "known_error": "It was 4% from the measured density (root mean square) in 45 oxide glasses and dense films.", "g_per_cm3": 2.36}, "thermal_conductivity": {"method": "Calculated by the harmonic theory of Allen and Feldman, in r²SCAN+rVV10 without spin, by our plane-wave PAW DFT code. That relaxed the cell's atoms again at its volume, to 0.003 eV/Å, and found its force constants by perturbation theory, at 500 eV and Γ. They were interpolated to 4×4×4 wavevectors, with the long-ranged forces of the Born charges. A mode's diffusivity sums its couplings to the others by the heat flux, and we gave that sum's delta function a Gaussian's standard deviation of 1.6 meV, which is four spacings of the lower half of the modes. The modes have Bose–Einstein statistics, and the structure is frozen at every temperature. Anharmonicity, the long free paths of sound waves, any electrons' heat and a film's interfaces are left out.", "known_error": "It usually reads low, and it failed its check on films. For about 55 bulk oxide glasses at room temperature, it gave a median 0.8 of the measured value, and 0.65 to 1.1 for eight in ten. About a quarter of those were measured as diffusivities, which we multiplied by our own heat capacities. For 19 oxide and nitride films the median was 0.8 too, but that range was 0.5 to 1.6, and it predicted the changes between one laboratory's films no better than assuming none. In–Zn and In–Ga–Zn oxides read 0.45 to 0.75, and no oxide of Hf or Zr could be checked. Other temperatures are nearly unchecked, and the cold values can be much lower still, as Si₃N₄'s was at 100 K.", "at_300_k_w_per_m_k": 1.0, "along_x_y_and_z_at_300_k_w_per_m_k": [0.971, 0.98, 1.05], "by_temperature_w_per_m_k": {"100 K": 0.459, "150 K": 0.665, "200 K": 0.811, "250 K": 0.919, "300 K": 1.0, "400 K": 1.11, "500 K": 1.18, "600 K": 1.23}}, "dielectric_response": {"method": "Perturbation theory in r²SCAN+rVV10 by our DFT code, on a shifted 2×2×2 mesh, with the ions' part from the harmonic modes at Γ. One soft mode can dominate that part in a cell.", "known_error": "These weren't themselves checked against measurements. In 356 oxide cells both constants were a median 2% above those of a method in VASP, whose static constant erred by about 25% against measured oxides. That one was 1.6 to 1.8 times too high for five of nine films with much La or Zr, and only 0.4 to 0.6 of the four highest measured constants, those of Nb₂O₅, SrTa₂O₆, LaLuO₃ and a bismuth borate.", "electronic_dielectric_constant": 2.42, "static_dielectric_constant": 4.44, "mean_born_charges_e": {"N": -1.94, "O": -1.7, "Si": 3.19}}, "run_times": ["r²SCAN+rVV10 relaxation, perturbation theory with a field and Allen–Feldman sums in our DFT code (99 atoms): 374 s on 16 vCPUs (AMD EPYC)."]}